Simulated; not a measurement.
{"formula": "Ti2CuBi3", "space_group": "P-4m2", "property": "electric field gradients and quadrupole couplings", "method": {"name": "r²SCAN", "program": "dft", "known_error": "In our tests on 74 crystals, none a known magnet or with a U, 83 quadrupole couplings lay typically 10% from the measured ones, but small ones can be far off, and in four salts with nearly degenerate d orbitals Fe's Mössbauer splittings were mostly 1.6 to 3 times too large."}, "notes": ["The gradients are for atoms at rest. Vzz is the tensor's principal value of largest size. A coupling is the size of eQVzz/h, for the isotope's tabulated quadrupole moment Q (Stone, IAEA, INDC(NDS)-0833, 2021, and for Bi arXiv:2503.19488). A site's number counts its element's sites in the structure's order. The gradients are calculated with harder PAW data than usual, which can change the gradients at elements other than Bi by about a tenth.", "Spin–orbit coupling is left out, which can move the gradients at and beside Bi. In our tests it moved some heavy elements' by next to nothing, and Bi's in Bi₂Se₃ by over half.", "The gradients are those of the magnetic state, whose order, uneven filling of the orbitals or slight distortion can give a site a gradient or an asymmetry that the structure's symmetry forbids. Where it makes a site's atoms differ, the largest is given. An NQR line leaves out the hyperfine field of that order, which would split it."], "caution": "Some of these results are doubtful; see the notes after them.", "values": {"sites": {"Ti": {"Vzz_1e21_V_per_m2": -0.23, "asymmetry": 0.65, "isotope": "49Ti", "quadrupole_coupling_size_MHz": 1.35, "highest_NQR_line_MHz": 0.277}, "Cu": {"Vzz_1e21_V_per_m2": 0.97, "asymmetry": 0.0, "isotope": "63Cu", "quadrupole_coupling_size_MHz": 5.15, "highest_NQR_line_MHz": 2.58}, "Bi1": {"Vzz_1e21_V_per_m2": -26.1, "asymmetry": 0.0, "Vzz_axis": "along c", "isotope": "209Bi", "quadrupole_coupling_size_MHz": 266, "highest_NQR_line_MHz": 44.4}, "Bi2": {"Vzz_1e21_V_per_m2": 28.7, "asymmetry": 0.25, "Vzz_axis": "along c (towards a neighbouring Ti)", "isotope": "209Bi", "quadrupole_coupling_size_MHz": 293, "highest_NQR_line_MHz": 48.6}}}, "structure": {"cell": {"a": 3.91, "c": 8.504}, "sites": [["Ti", "2g", 0, 0.5, 0.2605], ["Cu", "1a", 0, 0, 0], ["Bi", "1b", 0.5, 0.5, 0], ["Bi", "2g", 0, 0.5, 0.6296]], "relaxed_in": "r²SCAN", "starting_structure": "a guess, made by putting other elements into a known structure and scaling its cell"}, "ground_state": {"method": "r²SCAN", "program": "dft", "energy_above_hull_meV_per_atom": 124, "magnetic_order": "ferromagnetic", "kind_of_order_is_decided_in_this_method": false}, "notes_on_the_results": {"notes": ["By Löwdin's projections, Bi1's p orbital along the axis of Vzz holds 1.26 electrons, and the two across it 1.23 each on average; Bi2's p orbital along the axis of Vzz holds 1.14 electrons, and the two across it 1.22 each on average. These counts move charge from anions to cations, so they compare only between sites with like neighbours, and to about 0.03 electron. In our tests an imbalance of under 0.2 electron followed the gradient poorly.", "At Ti and Cu, a coarser mesh of k-points may change the gradient by up to a quarter, or by 0.04 × 10²¹ V/m² where it is small.", "The remaining notes are on the crystal's structure and ground state.", "The magnetic order is undecided, since the lowest states are too close to rank with confidence. DFT often gives a metal weak moments that the real one lacks, so this one's may not be real."]}, "run_times": {"this_property": ["r²SCAN single point with electric field gradients, 2 runs (6 atoms, spin-polarised, 800 eV cutoff): 80 s (1,440 k-points) and 4.0 min (3,072 k-points) on 16 vCPUs (AMD EPYC).", "r²SCAN single point (6 atoms, 800 k-points, spin-polarised): 81 s on 4 vCPUs (AMD EPYC).", "Together these used 92 vCPU-minutes."]}}